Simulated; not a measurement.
{"formula": "VO(AsO4)", "space_group": "Pna2_1", "property": "orbital make-up of the electronic states", "method": {"name": "r²SCAN, with Löwdin's projections of the states", "program": "our DFT code", "known_error": "In our tests on 61 crystals, our DFT code and VASP agreed within 0.05 eV on a centre and 1 point on a share nine times in ten, but another choice of orbitals often changes a share by 10 to 60% of itself, and typically moves a centre by 0.1 eV, or by 0.3 for an early metal's d and 0.7 for a metal's p."}, "notes": ["Our DFT code projects the states on free atoms' orbitals, made orthogonal by Löwdin's method, and our own script averages over energy, so counts and shares are approximate.", "A shell's centre is the mean energy of the middle 80% of its filled states, over all its element's atoms, and its marks are the means around their 10% and 90% points. Its count includes its share of the bonds, so a formally empty shell has one too.", "What a shell has below the lowest energy that is counted, as in the 2s bands of N, O and F, is left out, so its count can be short.", "Energies are from the valence-band top, and states are counted down to −12 eV, or −17 for As 4s. A shell may have gaps between its marks, so its centre is a mean and needn't be a level. Weight in a distant band can pull a mark far out, and the centre too.", "The shares of the highest filled and the lowest empty state are means over any states that are degenerate with them. Those within 0.3 eV can differ, since a flatter band nearby can outweigh that state.", "The rest of the states lies in shells that aren't named, such as most elements' outer s, or in no orbital, as between the atoms. Most metals' empty p shells aren't projected on, so their neighbours' counts and shares take in part of that weight.", "The remaining notes are on the crystal's structure and ground state.", "The crystal lies 66 meV per atom above another structure of this formula, one built by analogy with a form of VPO₅, in space group Cc.", "In our tests on thirteen oxides of pentavalent V, the gap in r²SCAN was from 13% narrower than the measured one to 30% wider, and more often wider."], "caution": "The crystal's structure or ground state is in some doubt; see the notes after the results.", "structure": {"cell": {"a": 11.107, "b": 6.471, "c": 5.259}, "sites": [["V", "4a", 0.0592, 0.1643, 0], ["As", "4a", 0.154, 0.4704, 0.4456], ["O", "4a", 0.0147, 0.0412, 0.2507], ["O", "4a", 0.0925, 0.7066, 0.4628], ["O", "4a", 0.102, 0.3, 0.6485], ["O", "4a", 0.1315, 0.3852, 0.138], ["O", "4a", 0.1962, 1.0016, 0.962]], "relaxed_in": "r²SCAN", "starting_structure": "a calculated one from the Alexandria database"}, "values": {"filled_shells": {"V 3d": {"electrons_per_atom": 2.9, "centre_eV": -3.73, "lower_mark_eV": -6.0, "upper_mark_eV": -1.4}, "As 4s": {"electrons_per_atom": 0.5, "centre_eV": -8.62, "lower_mark_eV": -8.8, "upper_mark_eV": -6.7}, "As 4p": {"electrons_per_atom": 1.1, "centre_eV": -4.65, "lower_mark_eV": -5.7, "upper_mark_eV": -1.5}, "O 2p": {"electrons_per_atom": 4.8, "centre_eV": -2.46, "lower_mark_eV": -5.8, "upper_mark_eV": -0.4}}, "shares_within_0.3_eV_of_the_valence_band_top_percent": {"O 2p": 97, "V 3d": 1, "As 4p": 1, "the rest": 1}, "shares_within_0.3_eV_of_the_conduction_band_bottom_percent": {"V 3d": 73, "O 2p": 21, "As 4p": 2, "As 4s": 1, "the rest": 3}, "shares_of_the_highest_filled_state_percent": {"O 2p": 97, "V 3d": 1, "the rest": 1}, "shares_of_the_lowest_empty_state_percent": {"V 3d": 74, "O 2p": 18, "As 4p": 3, "As 4s": 2, "the rest": 3}}, "ground_state": {"method": "r²SCAN", "program": "our DFT code", "energy_above_hull_meV_per_atom": 66, "magnetic_order": "none"}, "notes_on_the_results": {"notes": ["The remaining notes are on the crystal's structure and ground state.", "Another structure of this formula, a measured one (COD 2229493) in space group P2_1/c, lies 59 meV per atom below the crystal."]}, "run_times": {"this_property": ["Our DFT code, r²SCAN single point with density of states (28 atoms, 60 k-points, 495-point k-mesh for the density of states): 2.0 min on 16 vCPUs (Intel Xeon)."]}}